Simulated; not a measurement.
{"formula": "BiSc2TaO8", "space_group": "Cmmm", "property": "band gap under pressure", "method": {"name": "r²SCAN, from cells of slightly less and more volume with the shape and atoms relaxed, at 0 K", "program": "dft", "known_error": "In our tests of r²SCAN on nine mostly stiff crystals without moments, the gap's dE/d ln V was on average 1.0 eV from the measured one and its dE/dP 7 meV per GPa, though a soft crystal's error per GPa can be many times that."}, "notes": ["The slopes leave out spin–orbit coupling, which can change them."], "structure": {"cell": {"a": 6.67, "b": 6.898, "c": 6.452}, "sites": [["Bi", "2a", 0, 0, 0], ["Sc", "4l", 0, 0.5, 0.2584], ["Ta", "2d", 0, 0, 0.5], ["O", "4g", 0.3051, 0, 0], ["O", "4h", 0.2951, 0, 0.5], ["O", "8n", 0, 0.1911, 0.2641]], "relaxed_in": "r²SCAN", "starting_structure": "a calculated one from the Alexandria database"}, "values": {"gap_slope_with_pressure_meV_per_GPa": 30.9, "gap_slope_with_log_volume_eV": -5.62, "least_direct_gap_slope_with_log_volume_eV": -5.62, "hydrostatic_bulk_modulus_GPa": 182}, "ground_state": {"method": "r²SCAN", "program": "dft", "energy_above_hull_meV_per_atom": 59, "band_gap_eV": 0.91, "band_gap_with_spin_orbit_eV": 0.95, "magnetic_order": "none"}, "notes_on_the_results": {"notes": ["With 2% less and more volume (steps of 0.02 in ln V), and the shape and atoms relaxed, the pressure changes by +3.82 and −3.45 GPa, which is a bulk modulus of 182 GPa. Each 1% of volume changes a by 0.33%, b by 0.47% and c by 0.20%.", "The r²SCAN gap changes by +113 meV when squeezed and by −112 meV when stretched, so dE/d ln V is −5.62 eV and dE/dP is 30.9 meV per GPa.", "The gap stays direct, so the least direct gap has nearly the same slope.", "The remaining notes are on the crystal's structure and ground state.", "At its size, the gap in r²SCAN is typically 20 to 40% too narrow, by our tests, and can be under half the real one."]}, "run_times": {"this_property": ["r²SCAN relaxation in a fixed cell, 6 runs (12 atoms, 256 k-points): from 7 s (1 step) to 28 s (5 steps) on 16 vCPUs (Intel Xeon), summing to 1.9 min.", "r²SCAN single point with band energies, 3 runs (12 atoms, bands at 54 k-points): from 19 s (72 k-points) to 24 s (150 k-points) on 4 vCPUs (Intel Xeon), summing to 67 s.", "Together these used 35 vCPU-minutes."]}}